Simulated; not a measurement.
{"formula": "CaFeCuC", "space_group": "P4/nmm", "property": "orbital make-up of the electronic states", "method": {"name": "r²SCAN, with Löwdin's projections of the states", "program": "our DFT code", "known_error": "In our tests on 61 crystals, our DFT code and VASP agreed within 0.05 eV on a centre and 1 point on a share nine times in ten, but another choice of orbitals often changes a share by 10 to 60% of itself, and typically moves a centre by 0.1 eV, or by 0.3 for an early metal's d and 0.7 for a metal's p."}, "notes": ["Our DFT code projects the states on free atoms' orbitals, made orthogonal by Löwdin's method, and our own script averages over energy, so counts and shares are approximate.", "A shell's centre is the mean energy of the middle 80% of its filled states, over all its element's atoms, and its marks are the means around their 10% and 90% points. Its count includes its share of the bonds, so a formally empty shell has one too.", "Energies are from the Fermi level, and states are counted down to −12 eV, or −17 for C 2p. A shell may have gaps between its marks, so its centre is a mean and needn't be a level. Weight in a distant band can pull a mark far out, and the centre too.", "Densities of states are of both spins, and are converged to about 5%, except beside narrow peaks and in dips. Those at the Fermi level are averaged over about 0.1 eV, so beside a steep edge they take in its tail.", "The rest of the states lies in shells that aren't named, such as most elements' outer s, or in no orbital, as between the atoms. Most metals' empty p shells aren't projected on, so their neighbours' counts and shares take in part of that weight.", "The empty d shell of Ca is projected on for the shares, and not for the counts.", "The d shell of Ca is wide enough to take in part of the neighbours' states, so its weight at the Fermi level can be too high.", "The remaining notes are on the crystal's structure and ground state.", "r²SCAN puts the magnetic metals Cr, Fe and Co too low in energy beside many of their compounds, so one that has been made can seem unstable, most of all where that element is among its competing phases."], "caution": "The crystal's structure or ground state is in some doubt; see the notes after the results.", "structure": {"origin_choice": 2, "cell": {"a": 3.434, "c": 9.851}, "sites": [["Ca", "2c", 0.25, 0.25, 0.2471], ["Fe", "2a", 0.75, 0.25, 0], ["Cu", "2b", 0.75, 0.25, 0.5], ["C", "2c", 0.25, 0.25, 0.9148]], "relaxed_in": "r²SCAN", "starting_structure": "a calculated one from the Alexandria database"}, "values": {"filled_shells": {"Fe 3d": {"electrons_per_atom": 6.8, "centre_eV": -2.54, "lower_mark_eV": -5.5, "upper_mark_eV": -0.4}, "Cu 3d": {"electrons_per_atom": 9.8, "centre_eV": -2.92, "lower_mark_eV": -3.8, "upper_mark_eV": -2.0}, "C 2p": {"electrons_per_atom": 3.5, "centre_eV": -4.52, "lower_mark_eV": -6.0, "upper_mark_eV": -2.4}}, "states_at_the_fermi_level_per_eV_per_atom": 0.48, "mean_states_per_eV_per_atom_in_ranges_from_the_fermi_level": {"−1.5 to 0 eV": 0.64, "−0.3 to 0 eV": 0.59, "0 to 0.3 eV": 0.38, "0 to 1.5 eV": 0.38}, "shares_at_the_fermi_level_percent": {"Fe 3d": 61, "Ca 3d": 13, "C 2p": 12, "Cu 3d": 2, "the rest": 13}, "states_at_the_fermi_level_per_eV_per_atom_of_its_element": {"Ca 3d": 0.25, "Fe 3d": 1.18, "Cu 3d": 0.036, "C 2p": 0.23}}, "ground_state": {"method": "r²SCAN", "program": "our DFT code", "energy_above_hull_meV_per_atom": 204, "magnetic_order": "antiferromagnetic", "kind_of_order_is_decided_in_this_method": false}, "notes_on_the_results": {"notes": ["Within 1.5 eV of the Fermi level the density of states, per eV and atom and averaged over about 0.1 eV, is highest (1.01) at −0.60 eV. It stays above half of that from −1.03 to −0.38 eV. Within 1.5 eV of the Fermi level it is lowest (0.25) at +0.45 eV.", "The remaining notes are on the crystal's structure and ground state.", "The magnetic order is undecided, since the lowest states are too close to rank with confidence. DFT often gives a metal weak moments that the real one lacks, so this one's may not be real."]}, "run_times": {"this_property": ["Our DFT code, r²SCAN single point with density of states, 2 runs (8 atoms, 400 k-points, 2,527-point k-mesh for the density of states, spin-polarised): 45 to 49 s each on 16 vCPUs (AMD EPYC).", "Of these, the runs added for the analysis of the shells (methods run: r²SCAN) used 12 vCPU-minutes.", "Of these, the runs added for the analysis of the Fermi level (methods run: r²SCAN) used 13 vCPU-minutes.", "A calculation may also rest on runs that weren't added for it."]}}